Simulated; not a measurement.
{"formula": "KGaPaBr6", "space_group": "P-31c", "property": "Bader charges", "method": {"name": "r²SCAN+rVV10, with Bader's analysis of the density", "program": "our DFT code", "known_error": "In our tests on over 100 crystals, our DFT code's and VASP's mean charges of an element differed by 0.01 e in the median, and by about 0.3 e at most, in perchlorates, where our DFT code's match a calculation with all the electrons."}, "notes": ["A Bader charge is not an oxidation state: in a salt it's usually smaller, and in an alloy it also counts how the atoms share the space.", "Our own script averages the atoms' charges, and gives any maximum of the density on a bond between two like atoms of a non-metal or metalloid to those atoms.", "The values leave out spin–orbit coupling.", "The remaining notes are on the crystal's structure and ground state.", "Few compounds of Pa have been made, so a missing competing phase is likelier than usual.", "A partly filled 5f shell has several states in r²SCAN, and a calculation can end in one that is up to 0.1 eV per atom above the lowest, with another gap and another ranking of the magnetic orders.", "r²SCAN puts the filled 5f levels of protactinium too high and the empty ones too low, so the real gap may be much wider than r²SCAN's, as it was by 1.5 to 2 eV in our tests of three dioxides.", "With spin–orbit coupling a gap in r²SCAN+rVV10 is usually too narrow, so it needn't be nearer the real one than the gap without.", "r²SCAN+rVV10 can choose the wrong magnetic order, or give one to a crystal that really has none."], "caution": "The crystal's structure or ground state is in some doubt; see the notes after the results.", "values": {"mean_charges_e": {"K": 0.86, "Ga": 0.7, "Pa": 2.32, "Br": -0.65}, "mean_basin_volumes_Å3": {"K": 22.4, "Ga": 23.8, "Pa": 20.9, "Br": 42.9}}, "structure": {"cell": {"a": 7.689, "c": 13.044}, "sites": [["K", "2b", 0, 0, 0], ["Ga", "2c", "1/3", "2/3", 0.25], ["Pa", "2d", "2/3", "1/3", 0.25], ["Br", "12i", 0.0257, 0.3743, 0.6278]], "relaxed_in": "r²SCAN+rVV10", "starting_structure": "a calculated one from the Alexandria database"}, "ground_state": {"method": "r²SCAN+rVV10", "program": "our DFT code", "energy_above_hull_meV_per_atom": 53, "magnetic_order": "ferromagnetic", "kind_of_order_is_decided_in_this_method": false}, "notes_on_the_results": {"notes": ["The basins leave out 3% of the cell, where the density is under 0.001 electrons per bohr³.", "The remaining notes are on the crystal's structure and ground state.", "The ground state's moments on protactinium are the spins alone, without the orbital moments that spin–orbit coupling brings. The real moments on protactinium, and their order, may be quite different, or they may vanish.", "The magnetic order is undecided, since the lowest states are too close to rank with confidence. The spins lie 7.7 Å or more apart and hardly couple, so they would be paramagnetic at all but the lowest temperatures."]}, "run_times": {"this_property": ["Our DFT code, r²SCAN+rVV10 single point with Bader charges (18 atoms, 75 k-points, spin-polarised): 33 s on 16 vCPUs (Intel Xeon)."]}}